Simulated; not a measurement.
{"formula": "Y2BeO4", "space_group": "Pnma", "property": "effective masses", "method": {"name": "r²SCAN without spin–orbit coupling or phonons, as the bare bands' conductivity masses, averaged over each edge's carriers at 300 K", "program": "The DFT code and BoltzTraP2 26.3.1", "known_error": "In our tests against HSE06 with spin–orbit coupling, r²SCAN's mean masses were 8% off for the electrons of 12 semiconductors and 13% off for the holes of nine, which were mostly too light."}, "notes": ["A carrier's mass is the harmonic mean over directions.", "The distance to the next band is the least at one k-point, among the states within 0.1 eV of the edge.", "The remaining notes are on the crystal's structure and ground state.", "The gap in r²SCAN is typically 20 to 30% too narrow, by our tests."], "values": {"electron_mass_mₑ": 0.55, "electron_masses_by_direction_mₑ": {"along b": 0.41, "along c": 0.65, "along a": 0.67}, "electron_density_of_states_mass_mₑ": 0.55, "effective_density_of_conduction_states_at_300_K_per_cm3": 1e+19, "conduction_bottom_at": "Γ", "distance_to_the_next_conduction_band_eV": 0.38, "hole_mass_mₑ": 2.7, "hole_masses_by_direction_mₑ": {"along c": 1.4, "along b": 5.0, "along a": 5.1}, "hole_density_of_states_mass_mₑ": 3.1, "effective_density_of_valence_states_at_300_K_per_cm3": 1.4e+20, "valence_top_at": "Γ", "distance_to_the_next_valence_band_eV": 0.0}, "structure": {"cell": {"a": 10.402, "b": 3.535, "c": 9.884}, "sites": [["Y", "4c", 0.0902, 0.25, 0.1769], ["Y", "4c", 0.1165, 0.25, 0.5887], ["Be", "4c", 0.1951, 0.25, 0.8741], ["O", "4c", 0.0142, 0.25, 0.3853], ["O", "4c", 0.0467, 0.25, 0.8511], ["O", "4c", 0.2502, 0.25, 0.0176], ["O", "4c", 0.279, 0.25, 0.7446]], "relaxed_in": "r²SCAN", "starting_structure": "a measured one from the Crystallography Open Database"}, "ground_state": {"method": "r²SCAN", "program": "dft", "energy_above_hull_meV_per_atom": 29, "magnetic_order": "none"}, "run_times": {"this_property": ["r²SCAN single point with band energies, 6 runs (28 atoms, 32 k-points): from 9 s (bands at 36 k-points) to 26 s (bands at 320 k-points) on 16 vCPUs, summing to 2.0 min.", "BoltzTraP2, band interpolation and Boltzmann transport (28 atoms, 10 bands, 446 irreducible k-points): 21 s on 4 vCPUs (AMD EPYC).", "Together these used 34 vCPU-minutes."]}}